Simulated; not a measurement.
{"material": "amorphous SiO₂/largely crystalline HfO₂ with an oxide layer of 50% Ge and 50% Sr", "family": "dipole layers between amorphous silica and largely crystalline hafnia", "design": {"dopant": "Ge", "codopant": "Sr", "share": 50}, "added_cations_1e14_per_cm2": {"Ge": 3.63, "Sr": 3.63}, "method": "Learned potentials made this structure. NEP89 quenched the two films, and PET-MAD relaxed them, and then, with every mass set to 25 u, melted the middle of the stack at 5000 K, held it at 3200 K for 4.5 ps, cooled it to 1400 K in 9 ps and then to 100 K, and relaxed it. r²SCAN at 500 eV (PAW, Γ point, dipole correction) then relaxed it for up to 12 steps, towards 0.12 eV/Å. Atoms tagged 0 stayed where the potentials put them, and those tagged 2 moved as one body. The undoped stacks' and crystalline oxides' values were calculated beforehand in the DFT code, with the same PAW files. A threshold shift is the vacuum step of a blank, which is the same stack with a layer of HfO₂, less this stack's.", "check_against_measurements": "This method missed its check: for six elements, differences between mean shifts were 0.32 V off, where 0.25 was allowed and predicting no change gives 0.44. That supports a large change's direction, and not its size. The other quantities are unchecked. No measured shift was compared for Ge. Measured with Sr alone, in other stacks: the most negative of five caps of unknown dose (Kirsch et al., Applied Physics Letters, 2008), whose shifts were 0.25 to 0.6 V in size (Sivasubramani et al., VLSI Symposium 2007).", "limits": "There is no silicon channel, gate metal or fixed charge, and the layer was put at the interface by hand. The potentials have no explicit long-range electrostatics. PET-MAD's energies favour large dipoles more than r²SCAN's do, so it probably exaggerates differences between layers. The slab's free faces can set its gap. The melt's height is fixed by an assumed volume for each oxide, which the added thickness mostly repeats.", "note": "This is one small glass. Its step scatters from glass to glass by 0.6 to 1.2 V, depending on the layer, so only the mean of many is a prediction. A state's shares are as the DFT code divides it among the atoms, and another division would give other shares.", "zero_of_the_shifts": "The blank only adds HfO₂ to HfO₂, which should shift nothing, yet its vacuum step lies 0.26 ± 0.05 V from that of the stack with no layer, for an unknown cause. So the zero of these shifts is unsure by about that much, and those from the blank were mostly more negative than the measured ones.", "threshold_shift_of_all_cells_V": {"mean": -0.64, "standard_error": 0.074, "cells": 128, "mean_from_the_stack_with_no_layer": -0.375}, "r2SCAN": {"vacuum_step_hafnia_less_silica_eV": 0.206, "slab_gap_eV": 3.82, "highest_filled_state_shares": {"O": 0.94, "Si": 0.0, "Hf": 0.04, "Sr": 0.02, "Ge": 0.01}, "lowest_empty_state_shares": {"O": 0.68, "Si": 0.19, "Hf": 0.04, "Sr": 0.03, "Ge": 0.07}, "threshold_shift_V": -1.557, "largest_force_left_eV_per_angstrom": 0.069, "dopants": {"Ge": {"effective_coordination_number": 4.07, "oxygen_bond_angstrom": 1.76, "share_of_its_oxygens_on_Si": 0.27, "share_of_its_oxygens_on_Hf": 0.6}, "Sr": {"effective_coordination_number": 5.3, "oxygen_bond_angstrom": 2.5, "share_of_its_oxygens_on_Si": 0.3, "share_of_its_oxygens_on_Hf": 0.65}}, "Si_O_Si_bridges": 44, "oxygens_on_one_Si": 7, "O_O_bonds": 0}, "structure_from_the_learned_potentials": {"cell_angstrom": [10.5, 10.5, 29.0], "elements": "O O O O Si O O Si O Si O Si O O O O O Si Si O O Si Si Si O Si O O O Si O O O Si Si O O O Si O Si O O Si O Si O O Si O O O O O Si O O O O O O Si O Si Si O O O Si O O Si O O Hf O O O O O Hf O Hf Hf O O O Hf Hf O Hf Hf O O Hf Hf O O O O O O O O O Hf O O Hf Hf O O O O O O O Hf O O O Hf Hf Hf O Hf Hf O O O Hf O O O Hf O O O Hf O Hf O Hf O Sr O Sr O Ge O O O O O O Ge Ge O O Sr Ge Sr O O", "tags": "11101010110011101010101001111111010100000111000000000001100111001111000111221212221211212222211111112212122121221211212111211122221221122111212211111111111111111111", "positions_angstrom": [[4.62, 4.628, 11.637], [7.745, 8.048, 9.931], [9.301, 3.824, 11.003], [5.884, 2.443, 5.564], [0.337, 3.11, 11.115], [0.564, 1.267, 5.479], [7.559, 2.204, 12.446], [8.22, 1.629, 8.364], [8.844, 5.856, 9.197], [4.035, 5.559, 10.494], [4.979, 0.571, 7.329], [3.121, 4.092, 7.747], [3.7, 9.097, 14.18], [0.527, 8.902, 10.062], [1.232, 9.159, 12.643], [8.508, 2.124, 5.324], [9.164, 8.694, 12.051], [9.2, 8.319, 5.941], [1.546, 8.115, 9.048], [8.0, 7.351, 5.335], [5.464, 0.775, 10.0], [5.835, 0.018, 8.582], [7.829, 7.811, 11.581], [1.862, 1.843, 8.841], [3.276, 1.653, 5.695], [4.457, 7.885, 9.048], [8.346, 1.778, 9.934], [3.448, 4.845, 9.171], [0.36, 6.841, 11.768], [1.374, 6.003, 10.852], [1.226, 4.415, 10.888], [1.248, 6.537, 9.33], [7.012, 6.582, 7.612], [8.315, 5.136, 10.521], [3.934, 6.487, 6.234], [3.052, 8.535, 9.518], [9.583, 1.3, 7.561], [5.411, 6.386, 5.539], [4.66, 1.943, 6.514], [0.157, 7.94, 5.292], [6.974, 6.236, 6.011], [2.011, 0.915, 13.968], [3.124, 1.802, 9.85], [7.831, 2.783, 11.065], [1.915, 0.639, 7.749], [9.534, 1.0, 5.957], [1.792, 3.168, 7.879], [2.84, 7.321, 5.374], [8.152, 7.243, 8.572], [7.395, 0.229, 8.176], [2.162, 9.77, 5.488], [4.149, 7.168, 7.675], [7.429, 4.682, 5.692], [3.195, 5.057, 6.459], [1.643, 8.293, 5.871], [3.521, 10.37, 11.652], [5.042, 6.764, 10.079], [9.048, 9.944, 5.69], [7.467, 2.858, 7.606], [8.147, 6.186, 11.707], [6.736, 8.092, 12.689], [4.161, 1.152, 10.922], [4.41, 3.12, 7.603], [1.981, 0.748, 6.104], [4.209, 3.636, 12.878], [0.613, 2.049, 9.917], [5.582, 8.969, 8.789], [0.32, 2.528, 12.592], [7.337, 3.072, 5.998], [9.196, 7.953, 7.544], [1.437, 8.235, 7.468], [0.225, 8.48, 11.625], [2.06, 3.879, 17.93], [0.457, 0.552, 19.961], [2.232, 0.518, 23.28], [0.479, 6.916, 23.704], [7.066, 4.092, 10.409], [2.235, 9.764, 21.696], [7.931, 8.371, 19.989], [5.732, 9.772, 21.693], [9.231, 0.519, 23.278], [5.732, 7.245, 21.893], [9.304, 10.02, 19.533], [5.732, 0.522, 23.277], [5.659, 3.879, 17.695], [0.72, 2.929, 15.53], [5.732, 1.995, 21.887], [7.383, 4.423, 16.896], [7.483, 8.358, 22.176], [7.482, 4.476, 23.65], [5.732, 5.771, 23.281], [0.483, 3.104, 22.178], [3.983, 4.475, 23.653], [3.776, 0.75, 19.674], [7.464, 0.644, 17.175], [0.403, 2.798, 17.634], [10.28, 9.971, 15.264], [0.561, 5.822, 19.999], [7.465, 0.444, 19.324], [2.055, 6.736, 18.221], [0.482, 4.474, 23.65], [9.232, 7.24, 21.884], [2.646, 3.666, 13.354], [7.485, 6.918, 23.703], [0.512, 9.149, 18.004], [7.483, 3.108, 22.176], [2.232, 7.237, 21.89], [1.565, 1.033, 17.453], [3.981, 8.356, 22.18], [9.25, 4.763, 19.607], [7.482, 9.726, 23.651], [0.48, 9.724, 23.647], [7.517, 3.505, 20.108], [2.232, 1.987, 21.889], [7.445, 2.465, 16.227], [7.29, 5.595, 18.803], [3.98, 6.917, 23.708], [5.71, 4.452, 19.61], [9.233, 1.99, 21.889], [5.805, 8.416, 18.424], [3.942, 3.476, 20.041], [2.417, 4.92, 19.562], [3.981, 3.108, 22.178], [3.945, 7.586, 18.064], [6.645, 10.123, 15.525], [2.142, 10.118, 19.481], [2.232, 5.768, 23.282], [5.731, 4.523, 21.695], [3.981, 1.667, 23.704], [3.983, 9.725, 23.653], [5.422, 10.116, 19.567], [7.481, 1.669, 23.702], [9.23, 9.768, 21.693], [3.826, 8.66, 20.03], [7.602, 7.543, 18.122], [9.233, 4.517, 21.692], [0.482, 1.665, 23.708], [8.397, 9.239, 17.409], [4.604, 9.824, 16.005], [0.519, 8.49, 20.142], [9.232, 5.77, 23.276], [0.192, 3.319, 19.721], [0.483, 8.353, 22.175], [2.234, 4.516, 21.697], [5.009, 6.785, 13.984], [7.433, 6.337, 16.23], [6.191, 1.792, 14.252], [5.162, 4.07, 14.071], [1.421, 2.536, 14.003], [4.533, 2.167, 12.154], [2.869, 6.34, 11.346], [3.256, 9.448, 17.615], [9.556, 1.025, 17.644], [9.214, 4.004, 17.667], [4.24, 5.904, 19.299], [0.516, 7.283, 18.86], [2.663, 10.039, 13.165], [5.53, 0.476, 17.702], [9.509, 6.666, 18.271], [8.408, 8.588, 14.792], [0.297, 10.428, 16.793], [3.834, 2.23, 17.531], [4.574, 7.561, 16.202], [4.201, 1.087, 15.445]]}, "structure_after_r2SCAN": {"cell_angstrom": [10.5, 10.5, 29.0], "elements": "O O O O Si O O Si O Si O Si O O O O O Si Si O O Si Si Si O Si O O O Si O O O Si Si O O O Si O Si O O Si O Si O O Si O O O O O Si O O O O O O Si O Si Si O O O Si O O Si O O Hf O O O O O Hf O Hf Hf O O O Hf Hf O Hf Hf O O Hf Hf O O O O O O O O O Hf O O Hf Hf O O O O O O O Hf O O O Hf Hf Hf O Hf Hf O O O Hf O O O Hf O O O Hf O Hf O Hf O Sr O Sr O Ge O O O O O O Ge Ge O O Sr Ge Sr O O", "tags": "11101010110011101010101001111111010100000111000000000001100111001111000111221212221211212222211111112212122121221211212111211122221221122111212211111111111111111111", "positions_angstrom": [[4.674, 4.606, 11.665], [7.752, 8.063, 9.908], [9.366, 3.843, 10.956], [5.884, 2.443, 5.564], [0.375, 3.069, 11.09], [0.564, 1.267, 5.479], [7.707, 2.26, 12.449], [8.22, 1.629, 8.364], [8.872, 5.869, 9.172], [4.08, 5.514, 10.505], [4.979, 0.571, 7.329], [3.121, 4.092, 7.747], [3.804, 8.84, 14.03], [0.497, 8.803, 10.005], [1.388, 8.947, 12.511], [8.508, 2.124, 5.324], [9.228, 8.632, 12.021], [9.2, 8.319, 5.941], [1.561, 8.048, 9.034], [8.0, 7.351, 5.335], [5.5, 0.807, 9.961], [5.835, 0.018, 8.582], [7.856, 7.816, 11.548], [1.862, 1.843, 8.841], [3.276, 1.653, 5.695], [4.465, 7.862, 9.063], [8.362, 1.78, 9.926], [3.497, 4.812, 9.17], [0.344, 6.713, 11.672], [1.42, 5.914, 10.795], [1.317, 4.325, 10.823], [1.309, 6.455, 9.269], [7.012, 6.582, 7.612], [8.364, 5.142, 10.499], [3.934, 6.487, 6.234], [3.049, 8.486, 9.527], [9.583, 1.3, 7.561], [5.411, 6.386, 5.539], [4.66, 1.943, 6.514], [0.157, 7.94, 5.292], [6.974, 6.236, 6.011], [2.081, 0.774, 13.696], [3.118, 1.77, 9.851], [7.893, 2.808, 11.05], [1.915, 0.639, 7.749], [9.534, 1.0, 5.957], [1.792, 3.168, 7.879], [2.84, 7.321, 5.374], [8.152, 7.243, 8.572], [7.395, 0.229, 8.176], [2.162, 9.77, 5.488], [4.149, 7.168, 7.675], [7.429, 4.682, 5.692], [3.195, 5.057, 6.459], [1.643, 8.293, 5.871], [3.649, 10.258, 11.565], [5.07, 6.731, 10.068], [9.048, 9.944, 5.69], [7.467, 2.858, 7.606], [8.154, 6.184, 11.682], [6.76, 8.104, 12.631], [4.185, 1.099, 10.883], [4.41, 3.12, 7.603], [1.981, 0.748, 6.104], [4.289, 3.526, 12.863], [0.601, 2.004, 9.884], [5.565, 8.971, 8.792], [0.349, 2.493, 12.556], [7.337, 3.072, 5.998], [9.196, 7.953, 7.544], [1.437, 8.235, 7.468], [0.269, 8.364, 11.574], [2.249, 3.581, 17.731], [0.674, 0.313, 19.644], [2.452, 0.247, 23.013], [0.7, 6.645, 23.437], [7.113, 4.101, 10.392], [2.456, 9.494, 21.429], [8.16, 8.087, 19.723], [5.953, 9.501, 21.425], [9.452, 0.248, 23.011], [5.953, 6.974, 21.626], [9.526, 9.748, 19.28], [5.952, 0.251, 23.01], [5.888, 3.597, 17.426], [0.804, 2.696, 15.433], [5.952, 1.724, 21.62], [7.618, 4.137, 16.643], [7.704, 8.088, 21.909], [7.703, 4.205, 23.382], [5.952, 5.5, 23.014], [0.704, 2.833, 21.911], [4.204, 4.204, 23.386], [3.99, 0.487, 19.434], [7.671, 0.368, 16.926], [0.59, 2.453, 17.557], [10.513, 9.687, 14.991], [0.774, 5.567, 19.724], [7.679, 0.16, 19.067], [2.282, 6.471, 17.972], [0.703, 4.203, 23.382], [9.453, 6.969, 21.616], [2.726, 3.539, 13.31], [7.706, 6.648, 23.436], [0.718, 8.833, 17.713], [7.704, 2.837, 21.908], [2.453, 6.966, 21.623], [1.788, 0.738, 17.195], [4.202, 8.086, 21.913], [9.451, 4.527, 19.363], [7.703, 9.455, 23.384], [0.701, 9.453, 23.38], [7.736, 3.23, 19.839], [2.453, 1.716, 21.621], [7.668, 2.177, 15.981], [7.51, 5.316, 18.54], [4.201, 6.646, 23.441], [5.929, 4.162, 19.346], [9.454, 1.719, 21.621], [6.024, 8.17, 18.19], [4.164, 3.206, 19.767], [2.633, 4.66, 19.318], [4.202, 2.837, 21.911], [4.162, 7.314, 17.866], [6.828, 9.875, 15.295], [2.371, 9.852, 19.23], [2.452, 5.497, 23.014], [5.952, 4.252, 21.427], [4.202, 1.396, 23.437], [4.204, 9.454, 23.386], [5.644, 9.865, 19.321], [7.702, 1.398, 23.434], [9.45, 9.497, 21.426], [4.047, 8.388, 19.771], [7.799, 7.267, 17.886], [9.454, 4.246, 21.425], [0.703, 1.394, 23.44], [8.58, 8.942, 17.123], [4.797, 9.555, 15.813], [0.742, 8.234, 19.875], [9.452, 5.499, 23.008], [0.4, 3.058, 19.55], [0.704, 8.082, 21.908], [2.455, 4.245, 21.43], [5.249, 6.521, 13.884], [7.639, 6.049, 15.958], [6.302, 1.528, 14.089], [5.28, 3.882, 14.041], [1.508, 2.376, 13.918], [4.61, 2.105, 12.081], [2.891, 6.282, 11.322], [3.466, 9.179, 17.402], [9.761, 0.689, 17.39], [9.432, 3.697, 17.465], [4.475, 5.628, 19.038], [0.731, 7.029, 18.582], [2.794, 9.846, 13.07], [5.728, 0.232, 17.453], [9.714, 6.408, 18.007], [8.608, 8.298, 14.671], [0.534, 10.134, 16.522], [4.031, 1.982, 17.284], [4.81, 7.337, 16.005], [4.318, 0.792, 15.194]]}, "run_times": ["melt and quench of 2 cells with the learned potential PET-MAD, 64 runs (164 atoms): 3,518 to 6,139 s each on 4 vCPUs (AMD EPYC).", "r²SCAN relaxation, 128 runs (164 atoms): 112 to 991 s each on 16 vCPUs (AMD EPYC, Intel Xeon).", "HSE06 single point, 4 runs (164 atoms): 433 to 729 s each on 16 vCPUs (AMD EPYC, Intel Xeon)."]}